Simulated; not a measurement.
{"formula": "V2FePd", "space_group": "P4/mmm", "property": "a calculation that gave no result", "of": {"calculation": "the spins' linear response", "settings": {"transition": "Néel", "functional": "r2SCAN"}}, "method": {"name": "the spins' linear response, for the crystal as relaxed in r²SCAN", "program": "dft"}, "notes": ["The remaining notes are on the crystal's structure and ground state.", "r²SCAN puts the magnetic metals Cr, Fe and Co too low in energy beside many of their compounds, so one that has been made can seem unstable, most of all where that element is among its competing phases.", "r²SCAN can give a metal moments that are too large, or that the real one lacks, and can choose the wrong order."], "caution": "The crystal's structure or ground state is in some doubt; see the notes after the results.", "structure": {"cell": {"a": 2.709, "c": 7.026}, "sites": [["V", "2g", 0, 0, 0.2221], ["Fe", "1c", 0.5, 0.5, 0], ["Pd", "1d", 0.5, 0.5, 0.5]], "relaxed_in": "r²SCAN", "starting_structure": "a calculated one from the Alexandria database"}, "ground_state": {"method": "r²SCAN", "program": "dft", "energy_above_hull_meV_per_atom": 135, "magnetic_order": "antiferromagnetic", "kind_of_order_is_decided_in_this_method": false}, "notes_on_the_results": {"notes": ["The calculation in r²SCAN gave no ordering temperature. The response couldn't be completed, as happens where a moment dies on the finer mesh or the state is unstable, so there are no values.", "The remaining notes are on the crystal's structure and ground state.", "The magnetic order is undecided, since the lowest states are too close to rank with confidence."]}, "run_times": {"this_calculation": ["r²SCAN single point (8 atoms, 147 k-points, spin-polarised, light settings): 8 s on 4 vCPUs (AMD EPYC).", "r²SCAN single point with exchange couplings, stopped by an error (8 atoms, 1,125 k-points, spin-polarised): 4.8 min on 16 vCPUs (AMD EPYC).", "Together these used 78 vCPU-minutes."]}}